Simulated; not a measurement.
{"formula": "CuAu9In2", "space_group": "P4/mmm", "property": "electric field gradients and quadrupole couplings", "method": {"name": "r²SCAN", "program": "dft", "known_error": "These runs use's own PAW data, which differ from the ground state's."}, "notes": ["The gradients are for atoms at rest. Vzz is the tensor's principal value of largest size. A coupling is the size of eQVzz/h, for the isotope's tabulated quadrupole moment Q (Stone, IAEA, INDC(NDS)-0833, 2021). A site's number counts its element's sites in the structure's order.", "Spin–orbit coupling is left out, which can move the gradients at and beside Au and In. In our tests it moved some heavy elements' by next to nothing, and Bi's in Bi₂Se₃ by over half."], "caution": "Some of these results are doubtful; see the notes after them.", "structure": {"cell": {"a": 4.158, "c": 12.251}, "sites": [["Cu", "1a", 0, 0, 0], ["Au", "1c", 0.5, 0.5, 0], ["Au", "2e", 0, 0.5, 0.5], ["Au", "2h", 0.5, 0.5, 0.3271], ["Au", "4i", 0, 0.5, 0.1553], ["In", "2g", 0, 0, 0.3263]], "relaxed_in": "r²SCAN", "starting_structure": "a calculated one from the Alexandria database"}, "values": {"sites": {"Cu": {"Vzz_1e21_V_per_m2": 0.5, "asymmetry": 0.0, "isotope": "63Cu", "quadrupole_coupling_size_MHz": 2.66, "highest_NQR_line_MHz": 1.33}, "Au1": {"Vzz_1e21_V_per_m2": -2.4, "asymmetry": 0.0, "Vzz_axis": "along c", "isotope": "197Au", "quadrupole_coupling_size_MHz": 31.7, "highest_NQR_line_MHz": 15.9}, "Au2": {"Vzz_1e21_V_per_m2": -8.18, "asymmetry": 0.08, "Vzz_axis": "at right angles to c", "isotope": "197Au", "quadrupole_coupling_size_MHz": 108, "highest_NQR_line_MHz": 54.2}, "Au3": {"Vzz_1e21_V_per_m2": -8.49, "asymmetry": 0.0, "Vzz_axis": "along c", "isotope": "197Au", "quadrupole_coupling_size_MHz": 112, "highest_NQR_line_MHz": 56.2}, "Au4": {"Vzz_1e21_V_per_m2": -7.7, "asymmetry": 0.04, "Vzz_axis": "at right angles to c", "isotope": "197Au", "quadrupole_coupling_size_MHz": 102, "highest_NQR_line_MHz": 50.9}, "In": {"Vzz_1e21_V_per_m2": 0.33, "asymmetry": 0.0, "isotope": "115In", "quadrupole_coupling_size_MHz": 6.18, "highest_NQR_line_MHz": 1.03}}}, "ground_state": {"method": "r²SCAN", "program": "dft", "energy_above_hull_meV_per_atom": 25, "magnetic_order": "none"}, "notes_on_the_results": {"notes": ["At Au1, a coarser mesh of k-points changes the gradient by 13%.", "By Löwdin's projections in the DFT code, Au2's d orbitals hold 9.73 electrons, and dxy + dx²−y² − (dxz + dyz)/2 − dz² is −0.03, with z along the axis of Vzz; Au3's d orbitals hold 9.72 electrons, and dxy + dx²−y² − (dxz + dyz)/2 − dz² is −0.04, with z along the axis of Vzz; Au4's d orbitals hold 9.74 electrons, and dxy + dx²−y² − (dxz + dyz)/2 − dz² is −0.01, with z along the axis of Vzz. These counts move charge from anions to cations, so they compare only between sites with like neighbours, and to about 0.03 electron. A positive imbalance makes Vzz more positive, but uneven p orbitals, which aren't counted, often outweigh it.", "The gradient at Au1, Au2, Au3 and Au4 is less sure than the known error says. Those of linear gold(I) were 11 to 38% too small, and those of square-planar gold(III) up to 1.9 mm/s off, most of all where the measured one is near zero.", "At Cu and In, a coarser mesh of k-points may change the gradient by up to a quarter, or by 0.04 × 10²¹ V/m² where it is small."]}, "run_times": {"this_property": ["r²SCAN single point with electric field gradients (12 atoms, 968 k-points): 1.7 min on 4 vCPUs (Intel Xeon).", "r²SCAN single point with electric field gradients on a coarser k-mesh as a check (12 atoms, 432 k-points): 52 s on 4 vCPUs (Intel Xeon).", "r²SCAN single point (12 atoms, 432 k-points): 39 s on 4 vCPUs (AMD EPYC).", "Together these used 13 vCPU-minutes."]}}